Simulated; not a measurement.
{"formula": "Sc5Ir6Al", "space_group": "Immm", "property": "electric field gradients and quadrupole couplings", "method": {"name": "r²SCAN", "program": "dft", "known_error": "These runs use's own PAW data, which differ from the ground state's."}, "notes": ["The gradients are for atoms at rest. Vzz is the tensor's principal value of largest size. A coupling is the size of eQVzz/h, for the isotope's tabulated quadrupole moment Q (Stone, IAEA, INDC(NDS)-0833, 2021). A site's number counts its element's sites in the structure's order.", "Spin–orbit coupling is left out, which can move the gradients at and beside Ir. In our tests it moved some heavy elements' by next to nothing, and Bi's in Bi₂Se₃ by over half."], "caution": "Some of these results are doubtful; see the notes after them.", "values": {"sites": {"Sc1": {"Vzz_1e21_V_per_m2": 0.81, "asymmetry": 0.46, "isotope": "45Sc", "quadrupole_coupling_size_MHz": 4.34, "highest_NQR_line_MHz": 0.908}, "Sc2": {"Vzz_1e21_V_per_m2": -0.24, "asymmetry": 0.17, "isotope": "45Sc", "quadrupole_coupling_size_MHz": 1.27, "highest_NQR_line_MHz": 0.271}, "Sc3": {"Vzz_1e21_V_per_m2": -0.16, "asymmetry": 0.5, "isotope": "45Sc", "quadrupole_coupling_size_MHz": 0.858, "highest_NQR_line_MHz": 0.179}, "Ir1": {"Vzz_1e21_V_per_m2": -5.33, "asymmetry": 0.8, "Vzz_axis": "along a", "isotope": "191Ir", "quadrupole_coupling_size_MHz": 105, "highest_NQR_line_MHz": 57.8}, "Ir2": {"Vzz_1e21_V_per_m2": -4.9, "asymmetry": 0.21, "Vzz_axis": "along its bonds to Al and Sc", "isotope": "191Ir", "quadrupole_coupling_size_MHz": 96.6, "highest_NQR_line_MHz": 48.7}, "Al": {"Vzz_1e21_V_per_m2": -0.18, "asymmetry": 0.36, "isotope": "27Al", "quadrupole_coupling_size_MHz": 0.625, "highest_NQR_line_MHz": 0.183}}}, "structure": {"cell": {"a": 4.49, "b": 6.352, "c": 13.474}, "sites": [["Sc", "2a", 0, 0, 0], ["Sc", "4i", 0, 0, 0.3359], ["Sc", "4j", 0.5, 0, 0.1669], ["Ir", "4h", 0, 0.2445, 0.5], ["Ir", "8l", 0, 0.2534, 0.1643], ["Al", "2d", 0.5, 0, 0.5]], "relaxed_in": "r²SCAN", "starting_structure": "a calculated one from the Alexandria database"}, "ground_state": {"method": "r²SCAN", "program": "dft", "energy_above_hull_meV_per_atom": 17, "magnetic_order": "none"}, "notes_on_the_results": {"notes": ["By Löwdin's projections in the DFT code, Ir1's d orbitals hold 8.12 electrons, and dxy + dx²−y² − (dxz + dyz)/2 − dz² is 0.00, with z along the axis of Vzz; Ir2's d orbitals hold 8.11 electrons, and dxy + dx²−y² − (dxz + dyz)/2 − dz² is +0.01, with z along the axis of Vzz. These counts move charge from anions to cations, so they compare only between sites with like neighbours, and to about 0.03 electron. A positive imbalance makes Vzz more positive, but uneven p orbitals, which aren't counted, often outweigh it.", "The gradient at Ir1 and Ir2 is less sure than the known error says.", "At Sc1, Sc2, Sc3 and Al, a coarser mesh of k-points may change the gradient by up to a quarter, or by 0.04 × 10²¹ V/m² where it is small.", "The remaining notes are on the crystal's structure and ground state.", "Spin–orbit coupling takes the ground state's density of states at the Fermi level from 0.10 to 0.08 per eV per atom."]}, "run_times": {"this_property": ["r²SCAN single point with electric field gradients (12 atoms, 960 k-points): 65 s on 4 vCPUs (Intel Xeon).", "r²SCAN single point with electric field gradients on a coarser k-mesh as a check (12 atoms, 480 k-points): 26 s on 4 vCPUs (Intel Xeon).", "r²SCAN single point (12 atoms, 480 k-points): 14 s on 16 vCPUs (AMD EPYC).", "Together these used 9.8 vCPU-minutes."]}}